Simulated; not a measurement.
{"formula": "LaSCl", "space_group": "P2_1/c", "property": "relaxed structure and formation energy", "method": {"name": "r²SCAN+rVV10", "program": "dft"}, "notes": ["A learned potential took the relaxation's first steps, and DFT finished it. No distortion of lower symmetry was looked for, except any that an order of spins or orbitals brings, so the crystal may be unstable against one.", "The hull is built from a list of measured and predicted phases of these elements, in the same method. Most of those were relaxed by a learned potential and then loosely by DFT, which in a few left the potential's cell as it was.", "The formation energy is relative to double hcp La, orthorhombic S₈ and Cl₂ molecules.", "The gap in r²SCAN+rVV10 is typically 20 to 30% too narrow, by our tests."], "values": {"formation_energy_eV_per_atom": -2.676, "energy_above_hull_meV_per_atom": 11, "cohesive_energy_eV_per_atom": 5.55, "band_gap_eV": 3.26, "gap_is_direct": false, "least_direct_gap_eV": 3.34, "density_g_per_cm3": 4.0, "volume_Å3_per_atom": 28.55, "magnetic_order": "none", "dimensions_of_bonding": 3, "is_polar": false, "nearest_neighbours_Å": {"La–S": 2.85, "La–Cl": 2.94}, "neighbours": {"La": "4 S (1 at 2.85, 2 at 2.86 and 1 at 2.88 Å) and 3 Cl (1 at 2.94, 1 at 2.95 and 1 at 2.97 Å)", "S": "4 La (1 at 2.85, 2 at 2.86 and 1 at 2.88 Å)", "Cl": "3 La (1 at 2.94, 1 at 2.95 and 1 at 2.97 Å)"}, "lowest_mixture_of_other_formulas": [{"formula": "La3S2Cl5", "space_group": "P2_1/c", "share_of_atoms": 0.667, "formation_energy_eV_per_atom": -2.762, "structure_is_by_analogy": true}, {"formula": "La2S3", "space_group": "Pnma", "share_of_atoms": 0.333, "formation_energy_eV_per_atom": -2.538, "structure_is_from": "the Materials Project"}], "energy_above_that_mixture_meV_per_atom": 11}, "measured": ["Measured on LaSCl (orthorhombic, α-CeSI type, Pbca): density 4.16 g/cm³ (X-ray density, X-ray powder diffraction).", "Measured on LaSCl (Pbcm): volume 28.01 Å³/atom (diffraction)."], "structure": {"cell": {"a": 7.045, "b": 6.966, "c": 7.129, "beta": 101.69}, "sites": [["La", "4e", 0.1923, 0.0402, 0.2919], ["S", "4e", 0.0546, 0.7471, 0.5122], ["Cl", "4e", 0.4493, 0.191, 0.6438]], "relaxed_in": "r²SCAN+rVV10", "before_relaxation": {"source": "a guess, made by putting other elements into another crystal's structure, and relaxing or resizing it with learned potentials", "space_group": "P2_1/c", "cell": {"a": 7.132, "b": 6.976, "c": 7.121, "beta": 100.83}, "sites": [["La", "4e", 0.1956, 0.035, 0.2906], ["S", "4e", 0.0461, 0.7478, 0.5121], ["Cl", "4e", 0.4525, 0.2021, 0.631]]}}, "notes_on_the_results": {"notes": ["Through its 4 S and 3 Cl, La shares edges with 7 La, and corners with 4 La.", "Another structure of this formula, one built by analogy with a form of CeSCl, in space group Pbca, lies 3 meV per atom above the crystal, which counts as a tie, and its volume is about 3% smaller.", "No moments survive from a start with parallel spins.", "The band gap is indirect, from the zone-boundary point k = (0, 0.5, 0) to a point near k = (0.45, 0.2, 0). The least direct gap lies at a point near k = (0.48, 0.31, 0). Here k is in the reciprocal axes of the conventional cell."], "on_the_method": {"known_error": "On compounds with a large volume per atom in our tests, it missed measured formation enthalpies by 0.06 eV per atom and volumes by 1.7% on average. Its competing phases and elements may have used any of our builds. Put on one zero, their energies agreed within 0.13 meV per atom in nine of ten, but about one magnetic run in fifty ended in another state."}}, "run_times": {"relaxation_and_ground_state": ["The learned potential PET-MAD, first guess at the structure, which DFT may not use (12 atoms): 18 s on 4 vCPUs (AMD EPYC).", "r²SCAN+rVV10 single point (12 atoms, 30 k-points, spin-polarised): 31 s on 4 vCPUs (Intel Xeon).", "r²SCAN+rVV10 single point (12 atoms, 126 k-points): 7 s on 16 vCPUs (Intel Xeon).", "r²SCAN+rVV10 relaxation (12 atoms, 30 k-points, 7 steps): 14 s on 16 vCPUs (Intel Xeon).", "r²SCAN+rVV10 single point with band energies, 3 runs (12 atoms, 36 k-points): from 6 s (bands at 90 k-points) to 11 s (bands at 54 k-points) on 16 vCPUs, summing to 28 s.", "Together these used 16 vCPU-minutes."]}}